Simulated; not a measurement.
{"formula": "RuPSe", "space_group": "P2_1/c", "property": "point defect", "of": {"defect": "interstitial H"}, "method": {"name": "DD-RSH-CAM supercell at one k-point, with the atoms held where r²SCAN left them after a search in PBEsol, and corrected for its size", "program": "VASP 6.6.1, with our DFT code for the band gap and the permittivities, our DFT code for the step to the valence-band top, and pydefect 0.10.1 for the correction", "known_error": "Hydrogen's levels were 0.13 eV from measured ones on average in eight semiconductors. Any check of this hybrid's levels against measurement, here or in the notes, used r²SCAN's step from the supercell's highest filled level to the valence-band top. None was repeated with the hybrid's own step, which is used here. That step is calculated in our DFT code, and is taken to be the same in VASP."}, "notes": ["Charges from +1 to −1 were calculated, in a supercell of 72 atoms whose images lie 11.2 Å apart. There, at one mean-value k-point, away from Γ, VASP relaxed 14 defect structures with PBEsol, and then, with r²SCAN, the best at each charge that the defect held. A relaxation stops, often at its first step in the second functional, once it is predicted to gain under 4 meV more in the first or 8 meV in the second, and that gain is counted. One that runs out of steps may have up to 50 meV left. The size correction (after Kumagai and Oba) uses a static permittivity of 26 to 27 by axis.", "Only its likeliest places were calculated, so a lower one may have been missed. Only the nearest neighbours are listed, so longer bonds may be left out."], "caution": "Some of these results are doubtful; see the notes after them.", "structure": {"cell": {"a": 5.937, "b": 5.948, "c": 6.016, "beta": 112.01}, "sites": [["Ru", "4e", 0.2355, 0.0098, 0.2102], ["P", "4e", 0.3553, 0.1282, 0.6203], ["Se", "4e", 0.1657, 0.6234, 0.308]], "relaxed_in": "r²SCAN", "starting_structure": "a calculated one from the Materials Project"}, "values": {"host_band_gap_eV": 0.63, "stable_charges": [1, 0, -1], "transition_levels": [{"charges": "+1/0", "above_valence_band_eV": 0.47, "below_conduction_band_eV": 0.16}, {"charges": "0/-1", "above_valence_band_eV": 0.5, "below_conduction_band_eV": 0.13}]}, "ground_state": {"method": "r²SCAN", "program": "our DFT code", "energy_above_hull_meV_per_atom": 157, "magnetic_order": "none"}, "notes_on_the_results": {"notes": ["VASP then ran DD-RSH-CAM on three of the defect's structures and on the perfect cell, with the atoms held. Those are the states that were stable in r²SCAN or might become so, and the hybrid hasn't tested any other charge. The valence-band top is the perfect cell's highest level, moved by DD-RSH-CAM's own step from its k-point to the true top, and the gap of 0.6 eV is DD-RSH-CAM's by our DFT code. The step from the perfect cell's highest filled level to the valence-band top is 0.45 eV, by two DD-RSH-CAM runs in our DFT code on r²SCAN's structures: the perfect supercell at its one k-point, and the crystal's own cell on a k-mesh. Having only one k-point shifts that level, usually downwards through the exact exchange, and counting the step from it cancels that error. DD-RSH-CAM's share of exact exchange falls from 100% at short range to 5% at long range, which is the inverse of the crystal's electronic permittivity, and is half way between at 0.3 Å. Where a band edge is made of d levels whose shell isn't full, DD-RSH-CAM's gap can be far too wide: by 1 to 3 eV in the monoxides from MnO to NiO (Liu et al., 2020, J. Phys.: Condens. Matter 32, 015502). In our tests it is 0.7 eV too wide in TiO₂, whose shell is empty, and in LiCoO₂, whose cobalt has no moment, it is 6.5 eV where HSE06 gives 4.2.", "As the Fermi level rises through the gap, the defect's charge goes from +1 to 0, then −1. (+1/0) lies 0.47 eV above the valence-band top and 0.16 eV below the conduction-band bottom. (0/−1) lies 0.50 eV above the valence-band top and 0.13 eV below the conduction-band bottom.", "Counting from the valence-band top, the study from r²SCAN's energies, in HSE06's gap of 0.8 eV, has (+1/−1) at 0.76 eV. That puts (+1/−1) 0.06 eV below HSE06's conduction-band bottom.", "At a charge of +1, it has 1 Ru at 1.58 Å and 1 P at 1.67 Å. At a charge of 0, with one unpaired electron and 42% of the atoms' spin on one Ru, it has 1 Ru at 1.57 Å and 1 P at 1.81 Å. At a charge of −1, it has 1 Ru at 1.60 Å and 1 P at 1.77 Å.", "The charge 0 is stable by only 0.02 eV, which is within this method's error, so it may not be stable at all.", "The remaining notes are on the crystal's structure and ground state.", "The crystal lies 157 meV per atom above another structure of this formula, one from our own calculations in space group P2_1/c too but with its atoms arranged differently.", "In r²SCAN, a gap as narrow as this crystal's is often half the real one, or less."]}, "run_times": {"this_property": ["Our DFT code, r²SCAN DFPT permittivity and Born charges with their ground state (12 atoms, 120 k-points, further k-points of its own for the field's response): 99 s on 16 vCPUs (AMD EPYC).", "Our DFT code, RPA@r²SCAN dielectric matrix at one q-point with its ground state (12 atoms, 4 k-points, 822 empty bands, 150 eV screening cutoff): 18 s on 16 vCPUs (AMD EPYC).", "Our DFT code, DD-RSH-CAM single point, 2 runs (12 atoms, 80 k-points): 89 s to 1.7 min each on 16 vCPUs (AMD EPYC).", "Our DFT code, DD-RSH-CAM's screened stand-in single point with band energies (12 atoms, 80 k-points, bands at 3 k-points): 2.4 min on 16 vCPUs (AMD EPYC).", "Our DFT code, r²SCAN single point (12 atoms, 48 k-points): 6 s on 4 vCPUs (Intel Xeon 6975P-C).", "Our DFT code, HSE06 single point with band energies (12 atoms, 80 k-points, bands at 3 k-points): 2.1 min on 16 vCPUs (AMD EPYC).", "Our DFT code, HSE06 single point (12 atoms, 80 k-points): 64 s on 16 vCPUs (AMD EPYC).", "Our DFT code, r²SCAN single point with band energies (12 atoms, 96 k-points, bands at 4 k-points): 13 s on 4 vCPUs (AMD EPYC).", "Our DFT code, r²SCAN DFPT Γ-point phonons, permittivity and Born charges with their ground state (12 atoms, 120 k-points, further k-points of its own for the field's response): 1.9 min on 16 vCPUs (AMD EPYC).", "pydefect, finite-size charge corrections, 16 runs: 2 to 3 s each on 4 vCPUs, summing to 39 s.", "Our DFT code, DD-RSH-CAM single point of the perfect supercell for the step to the valence-band top (72 atoms, 1 k-point): 88 s on 16 vCPUs (Intel Xeon).", "Our DFT code, DD-RSH-CAM single point with band edges for the step to the valence-band top (12 atoms, 125 k-points): 81 s on 16 vCPUs (Intel Xeon).", "Its runs, timed or not, include those on the perfect crystal, and the semilocal search for the defect's structures."]}}